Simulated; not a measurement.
{"reaction": "[Co(C₂H₈N₂)(H₂O)₄]³⁺ ⇌ [Co(C₂H₈N₂)(OH)(H₂O)₃]²⁺ + H⁺", "what": "Loss of a proton from Co(III) with 1 × ethylenediamine, at a net charge of +3", "ligand": {"name": "ethylenediamine", "as_a_neutral_molecule": "C₂H₈N₂", "SMILES_without_its_movable_protons,_and_with_its_donors_numbered": "[NH2:1]CC[NH2:2]"}, "about": "An equilibrium in water at 25 °C and infinite dilution, of the sort that decides what wet etches, cleans and polishes dissolve and keep in solution. A complex here has one central atom, and is given in its lowest form found, with whatever number of bound waters that has. Ions and ligands are crossed to fill series, so many of these species would really precipitate, polymerise or react further, or form too slowly to be seen, and none of that is considered.", "series": ["Loss of a proton from M(III) with 1 × ethylenediamine, at a net charge of +3", "Loss of a proton from Co(III) with 1 × L, at a net charge of +3", "Loss of a proton from Co(III) with n × ethylenediamine, at a net charge of +3", "Loss of a proton from Co(III) with 1 × ethylenediamine, at a net charge of q"], "method": {"solvent": "There are two models of the water, both inside a continuum. The fuller one gives each solute 12 explicit outer waters, beyond any that are bound to its centre. The other has no outer waters. The continuum has no hydrogen bonds, and hydrates small or highly charged ions too weakly, so without outer waters a reaction that neutralises charge is often too favourable by many powers of ten.", "structures": "The learned potential OrbMol-v2, with a cheap continuum and corrections from DFT, searched the number of bound waters, the donors, the protons' places, the shape and the conformation. The lowest forms were then relaxed in B3LYP-D4 by PySCF, in C-PCM water with SMD's radii, with def2-SVP on H to F, def2-TZVP on heavier atoms (less the main groups' f functions), and diffuse functions on N, chalcogens and halogens. They were ranked by their free energy in ωB97M-V, the main method, less 8 kJ/mol for each bound water, which is our estimate of its gain from outer waters. The lowest was given outer waters, as were any close second and any likely form with one or two more bound waters, which may last only among outer ones. The lowest of those was then taken, by that method and the potential's vibrations, or by DFT's own where those were in doubt. It's used in every method. The model with no outer waters uses the form from which that cluster was begun, which needn't be its own lowest. Except under its clusters, a species is described below as it is with no outer waters.", "outer_waters": "The learned potential searched about 250 arrangements of the outer waters on that form, and B3LYP-D4 relaxed the whole of the likeliest cluster in which the solute keeps its protons and ligands. Its vibrations are from one-sided differences of DFT's forces, less the potential's estimate of their anharmonic error. A solute X has the chemical potential of X(H₂O)₁₂, less that of (H₂O)₁₂ at a twelfth of the liquid's concentration. One minimum so stands for the liquid's many arrangements. Bound waters may come off as it relaxes, which leaves more than 12 outer ones, and those further ones are subtracted at water's own chemical potential. The solute's conformation isn't searched again among the waters, so it may keep an inner hydrogen bond that they would really open. A free ligand, or an ion with only water's ligands, usually has the mean of two or three independent searches. Any CCSD(T) value with outer waters is ωB97M-V's, plus what CCSD(T) changes in the reaction without them, in which each proton is for this counted as H₃O⁺ less H₂O. There is none if a species has another form among the waters.", "free_energies": "All methods share the terms for nuclear motion: a rigid rotor with B3LYP-D4's unscaled harmonic vibrations, from differences of its forces, with Grimme's free-rotor entropy for modes under about 100 cm⁻¹. Small imaginary wavenumbers, which waters' nearly free turns often give, count as real. The terms include the spin's multiplicity and the symmetry number, which for a complex and its clusters is that of its donors on the nearest ideal polyhedron, halved if it's chiral and its ligand isn't. A linear complex has the whole molecule's, if that is larger. Other forms, conformers and orbital degeneracy aren't counted. Solutes are at 1 mol/L, and water is the pure liquid.", "stand_ins": "So it searched again, with a closed-shell element standing in for the centre, for the forms of [Co(C₂H₈N₂)(H₂O)₄]³⁺, and for the forms of [Co(C₂H₈N₂)(OH)(H₂O)₃]²⁺. DFT relaxed both results with the real element, and the second was taken if it was clearly lower or a new form.", "energies": "Final energies are single points by PySCF, in the def2-TZVPD basis with density fitting, in SMD's continuum of water at 25 °C, with SMD18's radii for Br and I and at least 2 Å for each metal. Elements past Kr have def2's scalar-relativistic core potentials, and there is no other relativity, no spin–orbit coupling and no counterpoise correction. The second continuum is C-PCM, with 1.2 times the van der Waals radii (1.32 Å for H, and at least 2.4 Å for metals) and no surface tensions. The values in a vacuum are on the same structures. There most ions with two or more negative charges don't bind their last electrons, which only the basis holds in. CCSD(T) is a composite estimate of its basis limit in a vacuum, with ωB97M-V's solvation energy added: Hartree–Fock in quadruple zeta, MP2's correlation extrapolated from triple and quadruple zeta (both by PySCF), and Psi4's DLPNO-CCSD(T) less its local MP2 in triple zeta, with its normal cut-offs, but for a tight one on pairs and looser ones on triples. The bases are jun-cc-pV(n+d)Z for H, B to F and Al to Cl, cc-pwCVnZ for the d block, and aug-cc-pwCVnZ less its highest diffuse shell for the heavier p block, with core potentials from Cu on. The d block's outer cores and the heavier p block's d shells are correlated, and other cores are frozen. On 14 small reactions of ours, the local approximation was 0.014 eV (0.6% of their mean size) from canonical CCSD(T) on average, and at most 0.04 eV (3%), and bound every complex a little too weakly.", "water": "With outer waters, a water molecule's chemical potential is the step from (H₂O)₁₂ to (H₂O)₁₃, by the means of about 16 searches of each. Without them, it's that of one molecule in the continuum, at 55.34 mol/L.", "protons": "With outer waters, the proton's chemical potential is calculated, as the step from (H₂O)₁₂ to H⁺(H₂O)₁₂. Without them it isn't calculated: its hydration free energy is −1112.5 kJ/mol, which Tissandier and colleagues derived from measurements (as given by Kelly, Cramer and Truhlar, J. Phys. Chem. B 111, 408).", "properties": "Charges, spins and Wiberg's bond orders are of ωB97M-V's orbitals in SMD, in intrinsic atomic orbitals that are built on the free atoms' Hartree–Fock orbitals. The frontier levels are that calculation's too, where the lowest empty one is often a diffuse state, and the dipole is about the centre of mass.", "tests": "Of 464 species that were searched again with twice the starts, 13 came out over 14 kJ/mol lower with outer waters, which is 2.5 powers of ten in a constant, and 13 as much higher. The largest fall was 25 kJ/mol. Of 925 searches of outer waters on ions that had several, 1 ended over 25 kJ/mol above their middle one, or the lower of two. Such a stray is left out, but wouldn't be noticed in a complex with a ligand, which nearly always has only one. In 189 reactions with no outer waters, ωB97M-V/def2-QZVPPD was 2.9 kJ/mol from the main method on average (4.2% of their free energies' mean size). In 189 reactions with no outer waters, ωB97M-V by Psi4 was 0.9 kJ/mol from the main method on average (1.3% of their free energies' mean size).", "runs": "The runs below include those on rival forms, whose warnings needn't apply to the forms that are used."}, "results": [{"model": "with 12 outer waters", "equation": "[Co(C₂H₈N₂)(H₂O)₄]³⁺ ⇌ [Co(C₂H₈N₂)(OH)(H₂O)₃]²⁺ + H⁺", "known_error": "Against 183 pKa values of complexes and oxoacids that were measured, or follow from measured constants, ωB97M-V's values with 12 outer waters were 1.6 powers of ten off on average (26% of their mean size), with a mean error of −0.3. The other methods' average misses were: PBE0-D3(BJ) 2.2, r²SCAN-D4 2.6, CCSD(T) 2.1 (on 81). Between like-charged cases that differ only in the ion or the ligand, the 1548 changes were off by 55% of their measured mean size, and 90% of the 1221 of a power of ten or more had the right sign. Within one oxidation state, the 563 changes were off by 80% of their measured mean size, and 85% of the 362 of a power of ten or more had the right sign. The check of ωB97M-V, whose marks were 2 powers of ten, 50% and 85%, was missed. For the 15 with this case's charges, the mean error was −0.6, with a standard deviation of 1.4. Too few have this ion or this ligand to give an error for those.", "scatter": "Independent searches of one solute's outer waters scatter by about 6 kJ/mol, which here is a standard deviation of about 1.4 in the value.", "pKa": {"ωB97M-V": 3.7, "PBE0-D3(BJ)": 3.4, "r²SCAN-D4": 2.5, "CCSD(T)": 2.1}, "agreement": "The 4 methods agree in sign, and span 1.6, or 43% of ωB97M-V's value. They share the structures and the model of the water, whose errors aren't in that spread."}, {"model": "with no outer waters", "equation": "[Co(C₂H₈N₂)(H₂O)₄]³⁺ ⇌ [Co(C₂H₈N₂)(OH)(H₂O)₃]²⁺ + H⁺", "known_error": "Against 184 pKa values of complexes and oxoacids that were measured, or follow from measured constants, ωB97M-V's values with no outer waters were 3.7 powers of ten off on average (61% of their mean size), with a mean error of −1.6. The other methods' average misses were: PBE0-D3(BJ) 3.7, r²SCAN-D4 3.6, LC-ωPBE-D3(BJ) 3.8, CCSD(T) 4.3 (on 98). Between like-charged cases that differ only in the ion or the ligand, the 1583 changes were off by 91% of their measured mean size, and 87% of the 1256 of a power of ten or more had the right sign. Within one oxidation state, the 564 changes were off by 118% of their measured mean size, and 85% of the 363 of a power of ten or more had the right sign. The check of ωB97M-V, whose marks were 2 powers of ten, 50% and 85%, was missed. For the 15 with this case's charges, the mean error was −6.8, with a standard deviation of 3.8. Too few have this ion or this ligand to give an error for those.", "pKa": {"ωB97M-V": -3.8, "PBE0-D3(BJ)": -1.4, "r²SCAN-D4": -3.1, "LC-ωPBE-D3(BJ)": -1.2, "CCSD(T)": -3.8}, "agreement": "The 5 methods agree in sign, and span 2.6, or 68% of ωB97M-V's value. They share the structures and the model of the water, whose errors aren't in that spread.", "in_another_continuum": {"ωB97M-V in C-PCM": -9.8}}], "free_energy's_parts_kJ_per_mol": {"ωB97M-V energy in a vacuum": 157.0, "ωB97M-V SMD solvation": 991.3, "the protons' cited hydration": -1112.5, "B3LYP-D4 nuclear motion, with spin and symmetry": -57.8, "total with no outer waters": -22.0, "ωB97M-V change to the model with outer waters": 43.2, "total with 12 outer waters": 21.2}, "species": [{"species": "[Co(C₂H₈N₂)(H₂O)₄]³⁺", "spin": "singlet", "spins_tried": ["singlet", "quintet"], "coordination_number": 6, "shape": "octahedral", "opposite_each_other": ["H₂O and H₂O", "H₂O and amine N of C₂H₈N₂", "H₂O and amine N of C₂H₈N₂"], "bonds_to_the_centre": [{"donor": "amine N of C₂H₈N₂", "B3LYP-D4_lengths_Å": [1.927, 1.927], "ωB97M-V_bond_orders": [0.52, 0.52]}, {"donor": "H₂O", "B3LYP-D4_lengths_Å": [1.93, 1.931, 1.964, 1.966], "ωB97M-V_bond_orders": [0.34, 0.34, 0.27, 0.27]}], "ωB97M-V_charges_e": {"Co": 1.41, "C₂H₈N₂": 0.76, "H₂O, on average": 0.21}, "most_positive_proton": {"on": "O", "ωB97M-V_charge_e": 0.456, "B3LYP-D4_bond_length_Å": 0.975}, "ωB97M-V_levels_eV": {"highest filled": -12.278, "lowest empty": -0.971}, "ωB97M-V_dipole_D": 2.85, "ωB97M-V_SMD_solvation_energy_kJ_per_mol": -1903.2, "CCSD_T1_diagnostic": 0.0267, "B3LYP-D4_zero_point_energy_kJ_per_mol": 587.9, "symmetry_number": 2, "searched": {"relaxations by the learned potential": 528, "constitutions ranked by DFT": 28, "forms that DFT began to relax": 27}, "other_forms": [{"form": "[Co(C₂H₈N₂)(H₂O)₄]³⁺", "spin": "singlet", "shape": "octahedral", "donors": {"amine N of C₂H₈N₂": 2, "H₂O": 4}, "free_energy_above_it_with_no_outer_waters_kJ_per_mol": {"ωB97M-V": 1.0, "PBE0-D3(BJ)": 1.4, "r²SCAN-D4": 1.7, "LC-ωPBE-D3(BJ)": 1.3}}, {"form": "[Co(C₂H₉N₂)(OH)(H₂O)₄]³⁺", "spin": "singlet", "shape": "octahedral", "donors": {"amine N of C₂H₉N₂": 1, "OH": 1, "H₂O": 4}, "the_ligands'_movable_protons_are_on": {"amine N": 1}, "free_energy_above_it_with_no_outer_waters_kJ_per_mol": {"ωB97M-V": 38.4, "PBE0-D3(BJ)": 35.9, "r²SCAN-D4": 29.9, "LC-ωPBE-D3(BJ)": 44.7}}, {"form": "[Co(C₂H₈N₂)(H₂O)₅]³⁺", "spin": "quintet", "shape": "octahedral", "donors": {"amine N of C₂H₈N₂": 1, "H₂O": 5}, "free_energy_above_it_with_no_outer_waters_kJ_per_mol": {"ωB97M-V": 48.8, "PBE0-D3(BJ)": 29.8, "r²SCAN-D4": 98.1, "LC-ωPBE-D3(BJ)": 58.7}}], "B3LYP-D4_harmonic_wavenumbers_cm⁻¹": "30 112 141 165 183 196 216 228 253 271 284 299 309 329 360 410 427 472 480 491 550 580 590 614 654 683 758 789 810 829 893 905 918 950 1007 1013 1070 1113 1151 1204 1271 1314 1322 1378 1423 1455 1464 1571 1582 1606 1618 1636 1642 3087 3093 3149 3161 3443 3447 3510 3517 3688 3693 3703 3714 3757 3757 3774 3785", "B3LYP-D4_atoms_Å": "Co 0.000 0.000 0.000; N -1.783 0.722 0.108; C -2.101 1.459 -1.146; C -1.500 0.654 -2.279; N -0.094 0.356 -1.891; H -1.872 1.330 0.930; H -2.439 -0.055 0.250; H -1.641 2.453 -1.079; H -3.189 1.574 -1.252; H -1.524 1.198 -3.233; H -2.025 -0.304 -2.403; H 0.512 1.163 -2.081; H 0.280 -0.435 -2.428; O 1.798 -0.776 -0.172; O 0.104 -0.373 1.925; O -0.656 -1.802 -0.215; O 0.722 1.769 0.277; H 2.432 -0.321 -0.756; H -1.413 -1.984 -0.802; H 0.385 2.247 1.058; H -0.537 -1.040 2.229; H 2.243 -0.866 0.690; H 0.063 -2.391 -0.512; H 0.006 0.391 2.521; H 1.692 1.767 0.372", "its_clusters_with_outer_waters": [{"hydrogen_bonds_given_to_the_outer_waters": 9, "hydrogen_bonds_taken_from_them": 2, "ωB97M-V_charge_on_them_e": 0.71, "B3LYP-D4_bonds_to_the_centre_Å": {"amine N of C₂H₈N₂": [1.936, 1.942], "H₂O": [1.919, 1.939, 1.949, 1.971]}, "ωB97M-V_chemical_potential_less_that_with_no_outer_waters_kJ_per_mol": -75.6}], "the_first_cluster's_B3LYP-D4_atoms_Å": "Co 0.000 0.000 0.000; N -1.792 0.570 -0.461; C -1.869 0.881 -1.910; C -1.010 -0.147 -2.617; N 0.296 -0.171 -1.912; H -2.051 1.382 0.108; H -2.442 -0.184 -0.217; H -1.468 1.893 -2.060; H -2.911 0.858 -2.256; H -0.868 0.098 -3.679; H -1.455 -1.147 -2.542; H 0.878 0.605 -2.238; H 0.816 -1.036 -2.133; O 1.828 -0.481 0.474; O -0.453 0.175 1.910; O -0.595 -1.824 -0.022; O 0.544 1.860 -0.060; H 2.494 -0.558 -0.266; H -1.247 -2.094 0.683; H 0.694 2.205 0.857; H -0.245 -0.628 2.465; H 1.947 -1.286 1.064; H 0.125 -2.525 -0.048; H 0.020 0.944 2.330; H 1.421 1.986 -0.540; O 3.349 1.118 2.280; H 2.875 0.632 1.573; H 3.666 0.404 2.874; O -3.252 -0.062 2.434; H -3.512 0.110 3.352; H -2.318 0.228 2.371; O 1.263 -3.691 -0.141; H 0.894 -4.603 -0.042; H 1.792 -3.500 0.662; O 2.004 -2.522 -2.480; H 2.091 -3.128 -3.230; H 1.793 -3.076 -1.689; O 0.196 -6.202 0.026; H -0.756 -6.198 -0.161; H 0.268 -6.607 0.905; O -0.142 -2.062 3.364; H -0.280 -1.991 4.320; H -0.960 -2.468 2.992; O 0.971 2.312 2.564; H 1.907 1.997 2.674; H 0.824 3.051 3.172; O 2.784 2.111 -1.434; H 3.164 1.208 -1.522; H 3.466 2.636 -0.989; O 3.582 -0.569 -1.528; H 4.477 -0.852 -1.288; H 3.168 -1.326 -2.016; O -2.346 -2.555 1.863; H -2.860 -1.740 2.094; H -2.988 -3.259 1.686; O 2.252 -2.489 2.133; H 2.976 -2.137 2.698; H 1.434 -2.437 2.681; O 4.176 -1.195 3.688; H 4.040 -1.258 4.648; H 5.107 -1.435 3.553"}, {"species": "[Co(C₂H₈N₂)(OH)(H₂O)₃]²⁺", "spin": "singlet", "spins_tried": ["singlet", "quintet"], "coordination_number": 6, "shape": "octahedral", "opposite_each_other": ["H₂O and OH", "H₂O and amine N of C₂H₈N₂", "H₂O and amine N of C₂H₈N₂"], "bonds_to_the_centre": [{"donor": "amine N of C₂H₈N₂", "B3LYP-D4_lengths_Å": [1.928, 1.928], "ωB97M-V_bond_orders": [0.49, 0.49]}, {"donor": "OH", "B3LYP-D4_lengths_Å": [1.847], "ωB97M-V_bond_orders": [0.58]}, {"donor": "H₂O", "B3LYP-D4_lengths_Å": [1.98, 1.984, 1.994], "ωB97M-V_bond_orders": [0.26, 0.26, 0.23]}], "ωB97M-V_charges_e": {"Co": 1.38, "C₂H₈N₂": 0.68, "H₂O, on average": 0.17, "OH": -0.56}, "most_positive_proton": {"on": "O", "ωB97M-V_charge_e": 0.446, "B3LYP-D4_bond_length_Å": 0.973}, "ωB97M-V_levels_eV": {"highest filled": -10.449, "lowest empty": 0.015}, "ωB97M-V_dipole_D": 6.38, "ωB97M-V_SMD_solvation_energy_kJ_per_mol": -911.9, "CCSD_T1_diagnostic": 0.0293, "B3LYP-D4_zero_point_energy_kJ_per_mol": 550.3, "symmetry_number": 1, "searched": {"relaxations by the learned potential": 700, "constitutions ranked by DFT": 40, "forms that DFT began to relax": 36}, "other_forms": [{"form": "[Co(C₂H₈N₂)(OH)(H₂O)₃]²⁺", "spin": "singlet", "shape": "octahedral", "donors": {"amine N of C₂H₈N₂": 2, "H₂O": 3, "OH": 1}, "free_energy_above_it_with_no_outer_waters_kJ_per_mol": {"ωB97M-V": -3.0, "PBE0-D3(BJ)": -2.9, "r²SCAN-D4": -2.7, "LC-ωPBE-D3(BJ)": -3.0}}, {"form": "[Co(C₂H₈N₂)(OH)(H₂O)₃]²⁺", "spin": "quintet", "shape": "octahedral", "donors": {"amine N of C₂H₈N₂": 2, "OH": 1, "H₂O": 3}, "free_energy_above_it_with_no_outer_waters_kJ_per_mol": {"ωB97M-V": 60.8, "PBE0-D3(BJ)": 24.1, "r²SCAN-D4": 56.3, "LC-ωPBE-D3(BJ)": 60.3}}], "B3LYP-D4_harmonic_wavenumbers_cm⁻¹": "96i 119 141 168 177 178 198 220 224 256 260 277 290 313 346 385 396 439 479 539 566 586 601 612 622 713 729 752 792 852 890 907 1001 1012 1044 1074 1107 1138 1192 1270 1309 1324 1378 1421 1456 1472 1571 1581 1582 1585 1621 3082 3087 3142 3154 3453 3459 3522 3531 3705 3715 3724 3779 3791 3797 3800", "B3LYP-D4_atoms_Å": "Co 0.000 0.000 0.000; N -1.679 0.947 -0.030; C -2.307 0.890 1.316; C -1.185 1.055 2.323; N -0.104 0.115 1.922; H -2.305 0.562 -0.745; H -1.484 1.917 -0.300; H -3.071 1.674 1.421; H -2.789 -0.090 1.422; H -0.776 2.075 2.287; H -1.520 0.847 3.349; H 0.797 0.401 2.315; H -0.298 -0.828 2.277; O 1.703 -1.006 0.153; O 0.108 -0.127 -1.973; O -1.002 -1.723 0.057; O 1.009 1.540 -0.145; H 0.332 0.747 -2.338; H 2.421 -0.348 0.188; H -1.482 -1.944 -0.761; H 0.730 2.240 0.463; H 1.888 -1.549 -0.633; H -0.695 -0.417 -2.438; H -0.445 -2.497 0.248", "its_clusters_with_outer_waters": [{"hydrogen_bonds_given_to_the_outer_waters": 9, "hydrogen_bonds_taken_from_them": 3, "ωB97M-V_charge_on_them_e": 0.33, "B3LYP-D4_bonds_to_the_centre_Å": {"amine N of C₂H₈N₂": [1.934, 1.936], "OH": [1.879], "H₂O": [1.967, 1.977, 1.98]}, "ωB97M-V_chemical_potential_less_that_with_no_outer_waters_kJ_per_mol": -39.5}], "the_first_cluster's_B3LYP-D4_atoms_Å": "Co 0.000 0.000 0.000; N -1.658 0.649 0.755; C -1.623 0.501 2.231; C -0.208 0.826 2.670; N 0.704 0.042 1.802; H -2.444 0.135 0.350; H -1.767 1.636 0.489; H -2.362 1.161 2.708; H -1.873 -0.540 2.475; H 0.011 1.891 2.516; H -0.043 0.584 3.730; H 1.644 0.463 1.781; H 0.805 -0.913 2.157; O 1.710 -0.737 -0.663; O -0.813 0.071 -1.804; O -0.705 -1.822 0.225; O 0.592 1.761 -0.280; H -0.231 0.563 -2.422; H 2.362 -0.051 -0.969; H -0.872 -2.246 -0.656; H 1.410 1.916 0.234; H 1.626 -1.365 -1.437; H -0.962 -0.836 -2.186; H -0.143 -2.464 0.751; O 1.819 -0.193 -4.499; H 1.554 0.559 -3.916; H 1.168 -0.202 -5.216; O 0.749 -3.465 1.714; H 1.679 -3.154 1.570; H 0.732 -4.384 1.409; O 1.623 -2.291 -2.837; H 2.355 -2.913 -2.958; H 1.734 -1.580 -3.527; O 3.053 1.731 1.129; H 3.464 1.582 0.255; H 3.425 2.574 1.473; O 4.018 4.092 2.219; H 4.979 4.201 2.145; H 3.651 4.887 1.800; O 0.180 4.234 -3.905; H 0.216 4.960 -3.261; H -0.759 4.170 -4.142; O -1.023 -2.513 -2.340; H -0.111 -2.680 -2.670; H -1.658 -3.049 -2.873; O -2.785 -4.001 -3.810; H -3.387 -3.461 -4.346; H -3.371 -4.549 -3.264; O 1.155 1.875 -2.816; H 0.962 1.925 -1.826; H 0.817 2.711 -3.209; O 3.133 -2.251 1.211; H 3.819 -2.769 0.762; H 2.726 -1.697 0.508; O 3.514 1.066 -1.586; H 4.225 0.676 -2.117; H 2.900 1.495 -2.221; O -1.280 3.629 -0.138; H -0.514 2.991 -0.208; H -1.570 3.767 -1.051"}], "run_times": ["a search by a learned potential (OrbMol-v2, with a cheap continuum), with single points and forces by B3LYP-D4 in C-PCM water in PySCF, 5 runs (27 to 28 atoms): 463 to 1,695 s each on 8 vCPUs (AMD EPYC, Intel Xeon).", "relaxation of the likeliest forms by B3LYP-D4 in C-PCM water, in PySCF, 5 runs (24 to 28 atoms): 209 to 1,499 s each on 8 vCPUs (AMD EPYC, Intel Xeon).", "a search by a learned potential (OrbMol-v2, with a cheap continuum and a closed-shell stand-in for the centre), with single points and forces by B3LYP-D4 in C-PCM water in PySCF, 2 runs (27 to 28 atoms): 717 to 889 s each on 8 vCPUs (AMD EPYC).", "relaxation of the likeliest forms by B3LYP-D4 in C-PCM water, in PySCF, 3 runs (27 to 28 atoms): 1,399 to 1,741 s each on 16 vCPUs (AMD EPYC, Intel Xeon).", "a search by a learned potential (OrbMol-v2, with a cheap continuum), with single points by B3LYP-D4 in C-PCM water in PySCF (3 atoms): 18 s on 8 vCPUs (AMD EPYC).", "relaxation of the likeliest forms by B3LYP-D4 in C-PCM water, in PySCF (3 atoms): 17 s on 4 vCPUs (AMD EPYC).", "vibrations by B3LYP-D4 in C-PCM water, in PySCF (3 atoms): 5 s on 4 vCPUs (AMD EPYC).", "def2-TZVPD single points in PySCF, in four functionals in SMD water, and in ωB97M-V also in C-PCM and a vacuum, 18 runs (3 to 28 atoms): 11 to 4,148 s each on 4 vCPUs (AMD EPYC, Intel Xeon).", "vibrations by B3LYP-D4 in C-PCM water, in PySCF, 7 runs (24 to 28 atoms): 508 to 1,282 s each on 16 vCPUs (AMD EPYC, Intel Xeon).", "a search of outer waters by a learned potential (OrbMol-v2, with a cheap continuum), 4 runs (60 to 61 atoms): 1,181 to 1,251 s each on 32 vCPUs (AMD EPYC).", "relaxation with outer waters by B3LYP-D4 in C-PCM water, in PySCF, 4 runs (60 to 61 atoms): 1,159 to 2,237 s each on 16 vCPUs (AMD EPYC, Intel Xeon).", "def2-TZVPD single points in PySCF, in three functionals in SMD water, 4 runs (60 to 61 atoms): 839 to 1,470 s each on 32 vCPUs (AMD EPYC).", "vibrations with outer waters by B3LYP-D4 in C-PCM water, in PySCF, 6 runs (60 to 61 atoms): 1,968 to 3,914 s each on 32 vCPUs (AMD EPYC, Intel Xeon)."]}